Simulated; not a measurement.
{"formula": "Zn3BeO4", "space_group": "Pmn2_1", "property": "point defect", "of": {"defect": "N on O's site", "site": ["O", "4b", 0.2231, 0.6817, 0.6047]}, "method": {"name": "HSE06 supercell at one k-point, with the atoms held where r²SCAN left them after a search in PBEsol, and corrected for its size, with a higher spin's energy counted from its closed shell's by a second code", "program": "VASP 6.6.1, with our DFT code for the band gap and the permittivities, our DFT code for the energy of a higher spin against its closed shell, and pydefect 0.10.1 for the correction", "known_error": "Only two deep acceptors' levels were checked, which were 0.06 and 0.13 eV deeper than measured. None of those checks against measurement had a state whose energy was counted from its closed shell's by a second code, as one is here."}, "notes": ["VASP then ran HSE06 on six of the defect's structures and on the perfect cell, with the atoms held. Those are the states that were stable in r²SCAN or might become so, and the hybrid hasn't tested any other charge. The valence-band top is the perfect cell's highest level, moved by r²SCAN's step from its k-point to the true top, and the gap of 3.5 eV is HSE06's by our DFT code.", "The remaining notes are on the crystal's structure and ground state.", "The gap of an oxide of Zn, Cd, In or tetravalent Sn in r²SCAN is often half the real one."], "caution": "Some of these results are doubtful; see the notes after them.", "values": {"host_band_gap_eV": 3.48, "stable_charges": null, "transition_levels": [{"charges": "+3/+2", "above_valence_band_eV": null, "below_conduction_band_eV": null}, {"charges": "+2/0", "above_valence_band_eV": null, "below_conduction_band_eV": null}, {"charges": "0/-1", "above_valence_band_eV": 1.66, "below_conduction_band_eV": 1.82}]}, "structure": {"cell": {"a": 6.163, "b": 5.35, "c": 5.011}, "sites": [["Zn", "2a", 0, 0.1536, 0], ["Zn", "4b", 0.2476, 0.3283, 0.4979], ["Be", "2a", 0, 0.8273, 0.4966], ["O", "2a", 0, 0.1199, 0.6066], ["O", "2a", 0, 0.8229, 0.1689], ["O", "4b", 0.2231, 0.6817, 0.6047]], "relaxed_in": "r²SCAN", "starting_structure": "a calculated one from the Alexandria database"}, "ground_state": {"method": "r²SCAN", "program": "our DFT code", "energy_above_hull_meV_per_atom": 23, "magnetic_order": "none"}, "notes_on_the_results": {"notes": ["Charges from +3 to −1 were calculated, in a supercell of 64 atoms whose images lie 9.6 Å apart. There, at one mean-value k-point, away from Γ, VASP relaxed 19 defect structures with PBEsol, and then, with r²SCAN, the best at each charge that the defect held. A relaxation stops, often at its first step in the second functional, once it is predicted to gain under 4 meV more in the first or 8 meV in the second, and that gain is counted. One that runs out of steps may have up to 50 meV left. The size correction (after Kumagai and Oba) uses a static permittivity of 8.3 to 9.0 by axis. Of three sites it is on the one that is lowest at a charge of −1, by 0.11 and 0.23 eV in PBEsol. Its other charges were started only there, and on another site its levels may differ.", "The level (0/−1) lies 1.66 eV above the valence-band top and 1.82 eV below the conduction-band bottom.", "At a charge of −1, it has 1 Be at 1.66 Å and 3 Zn at 1.91 Å, where O had 1 Be at 1.67 Å and 3 Zn at 1.98 Å. At a charge of 0, with one unpaired electron and 59% of the atoms' spin on one N, it has 1 Be at 1.72 Å and 3 Zn at 1.95 to 1.99 Å, where O had 1 Be at 1.67 Å and 3 Zn at 1.98 Å. At a charge of +2, with one unpaired electron and 78% of the atoms' spin on one N and one O, it has 1 O at 1.42 Å, 1 Be at 1.70 Å and 2 Zn at 2.07 Å, where O had 1 Be at 1.67 Å and 3 Zn at 1.98 Å (of which 1 Zn is now 2.80 Å away), and lies 0.5 Å off the site, and one O atom has moved 0.8 Å towards the defect's site. At a charge of +3, with two unpaired electrons and 79% of the atoms' spin on one N and one O, it has 1 O at 1.30 Å and 2 Zn at 2.09 to 2.11 Å, where O had 1 Be at 1.67 Å and 3 Zn at 1.98 Å (of which 1 Zn is now 2.71 Å away and 1 Be is now 2.25 Å away), and lies 0.4 Å off the site, and one O atom has moved 1.2 Å towards the defect's site.", "Where a closed shell's last filled and first empty orbitals lay close in energy and were at least partly localised, our DFT code relaxed it in r²SCAN both without spin and as a triplet. For the charge of +3, where they lay 0.16 eV apart, the triplet was then relaxed in VASP too, and there it lies 0.51 eV lower than the closed shell, and so takes its place. Our DFT code then ran HSE06 on both spins, each held at its own structure in r²SCAN. The higher spin's energy is VASP's for the closed shell plus our DFT code's difference, and its atoms' spins are our DFT code's, by Hirshfeld's partition. In HSE06 the triplet at +3 is 1.00 eV lower than the closed shell, and takes its place. No state with opposed spins and no net moment was sought.", "At a charge of +3, HSE06 leaves a force of 1.7 eV/Å, net of any in the perfect cell, on an atom, so that state might gain up to some tenths of an eV by relaxing.", "Each charge's spin was chosen at a k-point that splits degenerate levels, and in PBEsol unless another came close there or a triplet was run as above, so a higher one may be the true one. Only the nearest neighbours are listed, so longer bonds may be left out.", "HSE06 often makes so wide a gap too narrow, by a few tenths of an eV or, in the widest, by over 2 eV, so levels may lie further from one edge or both than is given, and one just inside the true gap may be missed.", "With two or more holes, this defect may have a lower structure than the search found, since the atoms around it can then bond or move in more ways than were tried. So the values that this is likeliest to change aren't given, and the others are for the structures that were found.", "The remaining notes are on the crystal's structure and ground state.", "Learned potentials relaxed some other structures of this formula and put them higher, and DFT didn't calculate them, so one may still be lower."]}, "run_times": {"this_property": ["Our DFT code, r²SCAN single point (16 atoms, 72 k-points): 12 s on 4 vCPUs (AMD EPYC).", "Our DFT code, HSE06 single point (16 atoms, 64 k-points): 37 s on 16 vCPUs (AMD EPYC).", "Our DFT code, r²SCAN single point with band energies (16 atoms, 108 k-points, bands at 4 k-points): 17 s on 4 vCPUs (AMD EPYC).", "Our DFT code, r²SCAN DFPT Γ-point phonons, permittivity and Born charges with their ground state (16 atoms, 96 k-points, further k-points of its own for the field's response): 62 s on 16 vCPUs (AMD EPYC).", "pydefect, finite-size charge corrections, 34 runs: 2 to 4 s each on 4 vCPUs (AMD EPYC), summing to 93 s.", "Our DFT code, r²SCAN relaxation of a supercell's atoms, to compare its spins, 2 runs (64 atoms, 1 k-point): 80 s (3 steps) and 7.8 min (spin-polarised, 9 steps) on 4 vCPUs (Intel Xeon).", "Our DFT code, HSE06 single point of a supercell, to compare its spins, 2 runs (64 atoms, 1 k-point): 96 s and 1.8 min (spin-polarised) on 4 vCPUs (Intel Xeon).", "Its runs, timed or not, include those on the perfect crystal, and the semilocal search for the defect's structures."]}}